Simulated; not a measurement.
{"formula": "TlGeClF6", "space_group": "P1", "property": "band gap", "method": {"name": "HSE06, without phonons or spin–orbit coupling, but for the values that name the coupling", "program": "dft", "known_error": "In our tests on 31 oxides and halides of Zn, Cd, Ga, In, Ge, Sn or Sb, HSE06's gap was nearly always narrower than the measured one, by 0.55 eV on average."}, "notes": ["HSE06's band edges were sought on its k-mesh, at points where the ground state's bands lie at or near their edges, and where its own levels pointed to a narrower gap. So a place that symmetry doesn't fix is usually taken from those bands, and is only rough.", "The change that spin–orbit coupling makes to the gap is from HSE06 made self-consistent with it.", "Coordinates of k are in the reciprocal axes of the conventional cell."], "values": {"band_gap_eV": 2.75, "gap_type": "indirect", "valence_top_at": "near k = (0.4, −0.43, 0.15)", "conduction_bottom_at": "Γ", "least_direct_gap_eV": 2.82, "least_direct_gap_at": "Γ", "band_gap_with_spin_orbit_eV": 2.76, "least_direct_gap_with_spin_orbit_eV": 2.83}, "structure": {"cell": {"a": 4.621, "b": 5.337, "c": 5.489, "alpha": 96.98, "beta": 91.41, "gamma": 100.44}, "sites": [["Tl", "1a", 0, 0, 0], ["Ge", "1a", 0.9408, 0.4378, 0.6412], ["Cl", "1a", 0.4743, 0.9301, 0.1848], ["F", "1a", 0.072, 0.3007, 0.3584], ["F", "1a", 0.1564, 0.7558, 0.6438], ["F", "1a", 0.2339, 0.3364, 0.8161], ["F", "1a", 0.6446, 0.5166, 0.491], ["F", "1a", 0.737, 0.1202, 0.6999], ["F", "1a", 0.8311, 0.5661, 0.9473]], "relaxed_in": "r²SCAN", "starting_structure": "a calculated one from the Alexandria database"}, "ground_state": {"method": "r²SCAN", "program": "dft", "energy_above_hull_meV_per_atom": 33, "band_gap_eV": 1.79, "band_gap_with_spin_orbit_eV": 1.8, "magnetic_order": "none"}, "run_times": {"this_property": ["HSE06 single point with band energies, 2 runs (9 atoms): 10 s (36 k-points, bands at 1 k-point) and 29 s (80 k-points, bands at 5 k-points) on 16 vCPUs (Intel Xeon).", "HSE06+SOC single point with band energies (9 atoms, 36 k-points, bands at 1 k-point): 40 s on 16 vCPUs (Intel Xeon).", "Together these used 21 vCPU-minutes."]}}